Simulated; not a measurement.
{"material": "amorphous Si₇₁Ca₂₉ oxynitride with 66% N", "nominal_atomic_percent": {"Ca": 12.69, "N": 37.12, "O": 19.13, "Si": 31.06}, "how_its_cells_were_made": "The learned potential PET-MAD-S 1.6 cooled 6 melts of about 100 atoms (starting temperature 3400 to 4100 K) at 74 to 91 K/ps, with its pressure corrected to DFT's, to 45% of their starting temperature, and then to 300 K in a few ps. VASP, in r²SCAN+rVV10 without spin, then relaxed each glass's atoms and volume at 0 K. Springs kept the hot anions from pairing. So fast a quench leaves more disorder than a real glass has, and the composition may really crystallise or unmix.", "cell": "Number 1 of 6. One cell's values scatter about the glass's.", "atoms_in_the_cell": {"Ca": 13, "N": 38, "O": 20, "Si": 32}, "structure": {"method": "A learned potential's quench, last relaxed in r²SCAN+rVV10 by our DFT code.", "cubic_cell_side_angstrom": 10.997, "positions_angstrom": {"Ca": [[3.51, 1.9, 7.33], [2.91, 1.06, 0.82], [1.47, 2.12, 3.87], [5.25, 3.19, 0.77], [6.46, 9.32, 3.6], [2.61, 4.93, 9.62], [3.02, 6.02, 3.47], [10.52, 9.67, 3.54], [3.18, 8.35, 7.46], [6.54, 3.91, 6.31], [7.18, 7.87, 8.1], [10.77, 2.46, 6.92], [7.95, 1.74, 3.67]], "N": [[4.48, 4.32, 7.54], [9.59, 4.86, 9.13], [1.05, 0.56, 7.39], [1.93, 9.52, 5.52], [1.38, 4.27, 2.77], [5.3, 5.22, 2.09], [0.87, 0.13, 10.26], [7.58, 1.42, 1.18], [7.41, 3.73, 10.57], [3.55, 9.76, 0.48], [7.31, 9.82, 5.99], [7.94, 7.94, 10.51], [5.11, 5.62, 4.94], [7.12, 3.97, 3.94], [5.3, 7.64, 0.57], [2.66, 6.13, 6.18], [2.77, 7.44, 10.08], [4.92, 5.23, 10.23], [0.38, 5.72, 4.81], [6.79, 10.07, 0.91], [3.24, 10.57, 8.73], [8.98, 9.31, 8.24], [7.56, 1.04, 9.68], [9.46, 5.38, 2.9], [1.25, 10.26, 1.96], [5.98, 0.63, 4.32], [2.89, 7.8, 2.03], [6.05, 1.25, 7.1], [10.0, 3.27, 4.21], [10.15, 7.07, 7.08], [4.92, 0.94, 10.61], [0.92, 2.93, 9.32], [3.82, 10.2, 3.34], [0.04, 8.38, 10.95], [7.02, 5.5, 8.27], [0.93, 8.92, 8.43], [9.85, 2.45, 10.66], [9.6, 10.2, 0.73]], "O": [[8.76, 5.36, 5.55], [10.33, 9.69, 6.21], [4.88, 6.78, 7.62], [7.98, 3.06, 7.95], [8.43, 10.58, 3.11], [3.35, 0.97, 5.01], [2.94, 3.68, 0.53], [0.68, 6.37, 9.15], [0.97, 2.17, 1.05], [4.04, 1.93, 2.57], [1.84, 3.42, 5.71], [7.17, 6.78, 3.35], [0.39, 4.73, 7.23], [0.18, 0.58, 4.8], [9.46, 7.63, 4.4], [9.17, 7.97, 1.92], [0.45, 4.69, 0.26], [4.64, 9.93, 5.97], [5.63, 9.41, 9.65], [8.78, 0.85, 7.14]], "Si": [[1.54, 10.61, 8.7], [6.12, 5.36, 3.6], [8.2, 2.29, 10.79], [9.32, 8.48, 0.31], [6.51, 8.68, 10.93], [2.78, 9.49, 2.1], [6.5, 0.53, 10.94], [3.31, 10.24, 5.02], [0.4, 1.75, 10.46], [1.16, 7.8, 9.8], [0.78, 10.68, 5.99], [7.45, 1.48, 8.03], [8.71, 4.39, 4.15], [10.93, 4.63, 3.52], [10.57, 5.79, 8.13], [9.98, 6.48, 5.47], [3.56, 8.02, 0.46], [6.05, 10.99, 5.94], [5.37, 5.39, 8.6], [10.64, 3.88, 10.06], [7.92, 4.37, 9.1], [4.29, 10.42, 10.03], [10.4, 8.7, 7.65], [0.31, 10.04, 0.54], [8.67, 10.22, 6.88], [8.24, 10.81, 1.52], [8.78, 6.89, 3.03], [1.48, 3.78, 1.18], [5.38, 5.98, 0.63], [4.46, 0.86, 3.66], [1.47, 4.98, 5.97], [4.25, 5.65, 6.4]]}}, "density": {"method": "The volume that VASP's r²SCAN+rVV10 gave after the learned potential's quench.", "known_error": "It was 4% from the measured density (root mean square) in 45 oxide glasses and dense films.", "g_per_cm3": 2.84}, "thermal_conductivity": {"method": "Calculated by the harmonic theory of Allen and Feldman, in r²SCAN+rVV10 without spin, by our plane-wave PAW DFT code. That relaxed the cell's atoms again at its volume, to 0.003 eV/Å, and found its force constants by perturbation theory, at 500 eV and Γ. They were interpolated to 4×4×4 wavevectors, with the long-ranged forces of the Born charges. A mode's diffusivity sums its couplings to the others by the heat flux, and we gave that sum's delta function a Gaussian's standard deviation of 1.5 meV, which is four spacings of the lower half of the modes. The modes have Bose–Einstein statistics, and the structure is frozen at every temperature. Anharmonicity, the long free paths of sound waves, any electrons' heat and a film's interfaces are left out.", "known_error": "It usually reads low, and it failed its check on films. For about 55 bulk oxide glasses at room temperature, it gave a median 0.8 of the measured value, and 0.65 to 1.1 for eight in ten. About a quarter of those were measured as diffusivities, which we multiplied by our own heat capacities. For 19 oxide and nitride films the median was 0.8 too, but that range was 0.5 to 1.6, and it predicted the changes between one laboratory's films no better than assuming none. In–Zn and In–Ga–Zn oxides read 0.45 to 0.75, and no oxide of Hf or Zr could be checked. Other temperatures are nearly unchecked, and the cold values can be much lower still, as Si₃N₄'s was at 100 K.", "at_300_k_w_per_m_k": 0.947, "along_x_y_and_z_at_300_k_w_per_m_k": [1.12, 0.774, 0.951], "by_temperature_w_per_m_k": {"100 K": 0.431, "150 K": 0.628, "200 K": 0.769, "250 K": 0.871, "300 K": 0.947, "400 K": 1.05, "500 K": 1.11, "600 K": 1.15}}, "dielectric_response": {"method": "Perturbation theory in r²SCAN+rVV10 by our DFT code, on a shifted 2×2×2 mesh, with the ions' part from the harmonic modes at Γ. One soft mode can dominate that part in a cell.", "known_error": "These weren't themselves checked against measurements. In 356 oxide cells both constants were a median 2% above those of a method in VASP, whose static constant erred by about 25% against measured oxides. That one was 1.6 to 1.8 times too high for five of nine films with much La or Zr, and only 0.4 to 0.6 of the four highest measured constants, those of Nb₂O₅, SrTa₂O₆, LaLuO₃ and a bismuth borate.", "electronic_dielectric_constant": 3.47, "static_dielectric_constant": 10.1, "mean_born_charges_e": {"Ca": 2.42, "N": -2.29, "O": -1.99, "Si": 2.99}}, "run_times": ["r²SCAN+rVV10 relaxation, perturbation theory with a field and Allen–Feldman sums in our DFT code (103 atoms): 436 s on 16 vCPUs (AMD EPYC)."]}